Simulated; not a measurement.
{"formula": "Sr2NpPuO6", "space_group": "P2_1/c", "property": "relaxed structure and formation energy", "method": {"name": "r²SCAN+U (U = 1 eV on Np and 1 eV on Pu)", "program": "dft", "known_error": "On 18 oxides and halides of Np and Pu in our tests, each left out of the fit of its elements' energies, it missed measured formation enthalpies by 0.04 eV per atom on average, but, partly against estimated enthalpies, it put some halides 0.05 to 0.27 too low."}, "notes": ["A learned potential took the relaxation's first steps, and DFT finished it. No distortion of lower symmetry was looked for, except any that an order of spins or orbitals brings, so the crystal may be unstable against one.", "The values with spin–orbit coupling rest on a further run, with no atom moved and the spins started along c. All the others leave it out.", "The hull is built from a list of measured and predicted phases of these elements, in the same method. Most of those were relaxed by a learned potential and then loosely by DFT, which in a few left the potential's cell as it was.", "The energies of the metals with a U, and of O₂, F₂ and Cl₂, each have a shift that is fitted to measured formation enthalpies.", "The density takes Pu's mass number as 244.", "A label such as O1 counts that element's sites, in the structure's order.", "The formation energy is relative to fcc Sr (ferromagnetic in r²SCAN, unlike the real metal; the moments lower that metal by about 8 meV per Sr atom), Np's fitted energy, Pu's fitted energy and O₂'s fitted energy.", "Our list of phases has no other structure of this formula, so none was compared.", "The moments on neptunium and plutonium are the spins alone, without the orbital moment, which opposes the spin and is usually as large or larger. The real moments on neptunium and plutonium, and their order, may be quite different, or they may vanish.", "Neptunium and plutonium have no stable isotopes, so this crystal is radioactive.", "The formation energy isn't corrected for spin–orbit coupling.", "In our tests on NpO₂ and PuO₂, the gap in r²SCAN+U was 0.9 to 1.4 eV too narrow (against the measured gaps in McCleskey et al., J. Appl. Phys. 113, 013515, 2013).", "r²SCAN+U can choose the wrong magnetic order, or give one to a crystal that really has none."], "caution": "Some of these results are doubtful; see the notes after them.", "values": {"formation_energy_eV_per_atom": -3.415, "energy_above_hull_meV_per_atom": 21, "band_gap_eV": 1.23, "gap_is_direct": true, "least_direct_gap_eV": 1.23, "density_g_per_cm3": 7.89, "volume_Å3_per_atom": 15.83, "magnetic_order": "ferromagnetic", "kind_of_order_is_decided_in_this_method": true, "net_moment_μB_per_formula_unit": 7.0, "band_gap_with_spin_orbit_eV": 1.21, "dimensions_of_bonding": 3, "is_polar": false, "nearest_neighbours_Å": {"Np–O": 2.24, "Pu–O": 2.24, "Sr–O": 2.5}, "neighbours": {"Sr": "8 O at 2.50 to 3.14 Å [1 more O at 3.60 Å]", "Np": "6 O (2 at 2.24, 2 at 2.25 and 2 at 2.26 Å) [NpO₆ octahedron]", "Pu": "6 O (4 at 2.24 and 2 at 2.26 Å) [PuO₆ octahedron, angles 86 to 94°]", "O1": "1 Pu at 2.24 Å, 1 Np at 2.26 Å and 3 Sr (1 at 2.53, 1 at 2.80 and 1 at 3.14 Å)", "O2": "1 Np at 2.24 Å, 1 Pu at 2.24 Å and 3 Sr (1 at 2.52, 1 at 2.89 and 1 at 3.01 Å)", "O3": "1 Np at 2.25 Å, 1 Pu at 2.26 Å and 2 Sr at 2.50 and 2.60 Å"}, "shortest_distances_of_other_pairs_Å": {"Sr–Pu": 3.51, "Sr–Np": 3.54}, "lowest_mixture_of_other_formulas": [{"formula": "Sr2NpO4", "space_group": "Pbam", "share_of_atoms": 0.7, "formation_energy_eV_per_atom": -3.36, "structure_is_from": "OQMD"}, {"formula": "PuO2", "space_group": "Fm-3m", "share_of_atoms": 0.3, "formation_energy_eV_per_atom": -3.613, "structure_is_from": "the Materials Project"}], "energy_above_that_mixture_meV_per_atom": 21}, "structure": {"cell": {"a": 5.989, "b": 6.165, "c": 10.477, "beta": 125.06}, "sites": [["Sr", "4e", 0.2408, 0.0471, 0.753], ["Np", "2a", 0, 0, 0], ["Pu", "2d", 0.5, 0, 0.5], ["O", "4e", 0.1424, 0.2035, 0.4395], ["O", "4e", 0.2489, 0.7006, 0.447], ["O", "4e", 0.356, 0.0465, 0.2501]], "relaxed_in": "r²SCAN+U (U = 1 eV on Np and 1 eV on Pu)", "before_relaxation": {"source": "a calculated one from the Alexandria database", "space_group": "P2_1/c", "cell": {"a": 6.013, "b": 6.146, "c": 10.471, "beta": 125.01}, "sites": [["Sr", "4e", 0.2385, 0.0438, 0.7505], ["Np", "2a", 0, 0, 0], ["Pu", "2d", 0.5, 0, 0.5], ["O", "4e", 0.1439, 0.2095, 0.4438], ["O", "4e", 0.2382, 0.701, 0.4469], ["O", "4e", 0.3467, 0.0396, 0.2453]]}}, "notes_on_the_results": {"notes": ["Through its 8 O, Sr shares faces with 1 Np and 1 Pu, edges with 4 Sr, 2 Np and 2 Pu, and corners with 6 Sr, 1 Np and 1 Pu. Through its 6 O, Np shares faces with 2 Sr, edges with 4 Sr, and corners with 2 Sr and 6 Pu. Through its 6 O, Pu shares faces with 2 Sr, edges with 4 Sr, and corners with 2 Sr and 6 Np.", "Occupations of the f shells' natural orbitals, out of 1 for each spin, with U = 1 eV on Np and 1 eV on Pu: Np, majority 0.99 × 3, 0.15, 0.14 × 2, 0.00 and minority 0.11, 0.10 × 2, 0.04, 0.03 × 2, 0.00; Pu, majority 0.99 × 4, 0.17 × 2, 0.12 and minority 0.12 × 2, 0.10, 0.04 × 3, 0.00. These 5f orbitals are found without spin–orbit coupling, which would mix them, so the real states are combinations of them.", "The electrons with a U may settle in several states, and this is the lowest that a search found in this cell.", "The band gap is direct, at Γ. Both edges of the gap belong to the majority spin."]}, "run_times": {"relaxation_and_ground_state": ["The learned potential PET-OMat, first guess at the structure, which DFT may not use (20 atoms): 14 s on 4 vCPUs (AMD EPYC).", "r²SCAN+U single point, 9 runs (20 atoms, spin-polarised): from 73 s (36 k-points, light settings) to 4.4 min (36 k-points) on 4 vCPUs, summing to 16 min.", "r²SCAN+U single point, 22 runs (spin-polarised): from 45 s (20 atoms, 36 k-points, light settings) to 12 min (40 atoms, 70 k-points) on 16 vCPUs, summing to 46 min.", "r²SCAN+U search for the lowest filling of the orbitals, 2 runs (20 atoms, 8 k-points, spin-polarised, light settings): 64 s to 3.2 min each on 4 vCPUs.", "r²SCAN+U relaxation (20 atoms, 75 k-points, spin-polarised, 7 steps): 4.2 min on 16 vCPUs (Intel Xeon).", "r²SCAN+U single point with band energies, 3 runs (20 atoms, spin-polarised): from 31 s (24 k-points, bands at 17 k-points) to 2.8 min (140 k-points, bands at 93 k-points) on 16 vCPUs (Intel Xeon), summing to 5.4 min.", "r²SCAN+U+SOC single point with band energies (20 atoms, 24 k-points, bands at 17 k-points): 6.5 min on 16 vCPUs (Intel Xeon).", "Together these used 18 vCPU-hours."]}}